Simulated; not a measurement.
{"formula": "Tl3NbSe3S", "space_group": "R3m", "property": "refractive index and optical absorption", "method": {"name": "r²SCAN+rVV10 by independent particles, moved to HSE06's gap, without excitons, local fields, phonons or spin–orbit coupling", "program": "dft", "known_error": "In our tests on 54 crystals with direct gaps over 1.2 eV, it missed the refractive index measured below the gap by 3% on average, while Abbe numbers were about a quarter too high, and absorption near the edge was often only half the measured."}, "notes": ["If p, d or f levels of Tl form a band edge, spin–orbit coupling mixes them, which can brighten a weak or forbidden transition, though not one that parity forbids, and can shrink the spread between polarisations.", "The onsets share the error of HSE06's gap. In our tests on 56 compounds of Tl, Pb or Bi, HSE06 without spin–orbit coupling missed the measured gap by 0.5 eV on average, and was usually too wide.", "Coordinates of k are in the reciprocal axes of the conventional cell.", "The remaining notes are on the crystal's structure and ground state.", "The gap in r²SCAN+rVV10 is typically 20 to 30% too narrow, by our tests.", "With spin–orbit coupling a gap in r²SCAN+rVV10 is usually too narrow, so it needn't be nearer the real one than the gap without."], "caution": "Some of these results are doubtful; see the notes after them.", "structure": {"cell": {"a": 11.163, "c": 6.615}, "sites": [["Tl", "9b", 0.1596, 0.8404, 0], ["Nb", "3a", 0, 0, 0.6434], ["Se", "9b", 0.1184, 0.8816, 0.5278], ["S", "3a", 0, 0, 0.9854]], "relaxed_in": "r²SCAN+rVV10", "starting_structure": "a calculated one from the Open Quantum Materials Database"}, "values": {"refractive_index_at_long_wavelengths": 2.8, "electronic_permittivity": 7.86, "refractive_index_at_589_nm": 3.15, "refractive_index_at_589_nm_by_polarisation": {"across c": 3.16, "along c": 3.15}, "birefringence_at_long_wavelengths": 0.009, "birefringence_at_589_nm": 0.01, "abbe_number": null, "onset_of_direct_absorption_at_1_per_μm_eV": 2.53, "onset_above_band_gap_eV": 0.03, "onset_of_direct_absorption_at_10_per_μm_eV": 2.95, "direct_absorption_at_589_nm_per_μm": 0, "efficiency_of_an_ideal_solar_cell_0.5_μm_thick_by_direct_absorption_percent": 11.6}, "ground_state": {"method": "r²SCAN+rVV10", "program": "dft", "energy_above_hull_meV_per_atom": 6, "magnetic_order": "none"}, "notes_on_the_results": {"notes": ["Every transition is moved up by 0.42 eV, which makes the least direct gap 2.50 eV, as in HSE06. That is also its band gap.", "The transition across r²SCAN+rVV10's least direct gap, at the zone-boundary point k = (0.5, 0, 0.5), is weak: its Kane energy 2|p|²/m is 0.56 eV, as a mean over polarisations (0.84 across c and 0.00 along c). The first transition at that point whose mean Kane energy is 1 eV or more lies 0.72 eV higher.", "Some polarisation reaches 1 per μm at 2.51 eV, and at 2.81 eV all of them do, a spread of 0.30 eV. By axis, it is first reached at 2.51 eV across c and 2.81 eV along c.", "Up to 9 eV, the mean ε₂, smoothed by 0.1 eV, has a peak of 15 at 3.6 eV.", "The mean index rises by 0.4340 from 656 to 486 nm, for an Abbe number of 5.0, which doesn't count, since the crystal absorbs at or near those wavelengths.", "Sunlight (AM1.5G) offers 6.2 mA/cm² above the band gap of 2.50 eV, of which a film 500 nm thick on a mirror, with no reflection at its front, absorbs 5.7. With only the radiative loss of a perfect absorber with that gap, a film's efficiency would be 11.6%.", "Spin–orbit coupling, which is left out, narrows the least direct gap by 0.19 eV, and may move the onsets by as much. A solar cell's efficiency could be far from this one."]}, "run_times": {"this_property": ["HSE06 single point with band energies (8 atoms, 54 k-points, bands at 2 k-points): 26 s on 16 vCPUs (AMD EPYC).", "r²SCAN+rVV10 single point with independent-particle optics (8 atoms, 80 k-points, 101 bands, k·p interpolation between the k-points): 32 s on 4 vCPUs (AMD EPYC).", "r²SCAN+rVV10 single point with independent-particle optics (8 atoms, 80 k-points, 1 k-point for the optics, 21 empty bands): 28 s on 4 vCPUs (AMD EPYC).", "Together these used 11 vCPU-minutes."]}}